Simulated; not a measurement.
{"formula": "Sr3MgGe2O8", "space_group": "P-3m1", "property": "elastic stiffness", "method": {"name": "r²SCAN, from the stresses under strains of about 1% with the atoms relaxed, at 0 K", "program": "dft", "known_error": "In our tests of r²SCAN on semiconductors and insulators without moments, the bulk modulus was typically 6% from the measured one (167 crystals), and the shear modulus 4%, mostly too high (57)."}, "notes": ["The constants are the independent ones, in Voigt's notation, with x along a and y in the plane of a and b.", "The first three moduli are a polycrystal's, as Hill's means of Reuss's and Voigt's bounds, and they give the sound speeds and the Debye temperature. The hydrostatic bulk modulus is a single crystal's, in the limit of zero pressure. The minimum conductivity is Cahill's estimate of what vibrations alone would carry in the same solid fully disordered, at high temperature, and isn't the crystal's.", "An elastically stable crystal can still have unstable vibrations.", "The remaining notes are on the crystal's structure and ground state.", "The gap in r²SCAN is typically 20 to 30% too narrow, by our tests."], "caution": "The crystal's structure or ground state is in some doubt; see the notes after the results.", "structure": {"cell": {"a": 5.572, "c": 7.047}, "sites": [["Sr", "1a", 0, 0, 0], ["Sr", "2d", "1/3", "2/3", 0.354], ["Mg", "1b", 0, 0, 0.5], ["Ge", "2d", "1/3", "2/3", 0.7865], ["O", "2d", "1/3", "2/3", 0.0288], ["O", "6i", 0.1674, 0.8326, 0.6825]], "relaxed_in": "r²SCAN", "starting_structure": "a calculated one from the Alexandria database"}, "values": {"bulk_modulus_GPa": 102, "shear_modulus_GPa": 59.8, "young_modulus_GPa": 150, "poisson_ratio": 0.25, "elastically_stable": true, "elastic_constants_GPa": {"C11": 173, "C12": 66.0, "C13": 42.0, "C33": 277, "C44": 49.9, "C14": -0.8}, "density_g_per_cm3": 4.91, "hydrostatic_bulk_modulus_GPa": 100, "bulk_modulus_bounds_GPa": [100, 103], "shear_modulus_bounds_GPa": [57.4, 62.3], "universal_anisotropy_index": 0.45, "bulk_over_shear_modulus": 1.7, "young_moduli_along_x_y_z_GPa": [145, 145, 263], "linear_compressibilities_along_x_y_z_per_TPa": [3.75, 3.75, 2.47], "longitudinal_sound_speed_km_per_s": 6.08, "transverse_sound_speed_km_per_s": 3.49, "mean_sound_speed_km_per_s": 3.88, "debye_temperature_K": 484, "minimum_lattice_thermal_conductivity_W_per_m_K": 1.3}, "ground_state": {"method": "r²SCAN", "program": "dft", "energy_above_hull_meV_per_atom": 19, "magnetic_order": "none"}, "notes_on_the_results": {"notes": ["The remaining notes are on the crystal's structure and ground state.", "Another structure of this formula, one built by analogy with a form of Sr₃MgSi₂O₈, in space group C2/c, lies 19 meV per atom below the crystal."]}, "run_times": {"this_property": ["r²SCAN relaxation in a fixed cell for the elastic constants, 4 runs (14 atoms, 108 k-points, 6 steps): 10 to 16 s each on 16 vCPUs (AMD EPYC), summing to 54 s.", "r²SCAN relaxation in a fixed cell for the elastic constants (14 atoms, 108 k-points, 2 steps): 12 s on 4 vCPUs (Intel Xeon).", "Together these used 15 vCPU-minutes."]}}